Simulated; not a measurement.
{"material": "amorphous CaO on GaAs", "family": "amorphous insulators on silicon, germanium and other cubic channels", "design": {"channel": "GaAs", "host": "Ca", "guest": null, "share": 0.1, "nitrogen": 0}, "what": "one periodic stack of amorphous CaO and GaAs(001), with two interfaces", "formula": "Ca71Ga48As40O83", "method": "A stack is periodic, with two abrupt interfaces on GaAs(001), and has no native oxide, interlayer, hydrogen or fixed charge. Both of the channel's faces end in Ga. The insulator has just enough extra anions to take the electrons of the faces' cut bonds. The insulator was melted and quenched between the faces by the learned potential PET-MAD, with every mass set to 25 u, under restraints that keep the channel whole, its back bonds free of anions, the anions apart and the film unpolarised. Then r²SCAN relaxed it for up to about eight steps at one k-point, with the channel's inner planes held, and lined up the two sides by the potentials at their atoms. The insulator's edges are medians over 6 cells of the glass alone, which PET-MAD quenched and r²SCAN relaxed. They are from PBE0 with 1/ε∞ of exact exchange, in one snapshot of PET-MAD's zero-point and 300 K vibrations. The channel's edges are HSE06's at r²SCAN's lattice, with the valence edge raised as spin–orbit coupling raises r²SCAN's. The code is our DFT code, but for the channel's lattice and spin–orbit shift and the glass's ε∞, which are VASP's.", "check_against_measurements": {"summary": "This method failed its check, against internal photoemission from one group on 12 channels and photoemission from seven groups on silicon. Between channels, a change in the insulator's conduction edge over the channel's valence edge was 0.68 eV off (root mean square), where 0.5 was allowed and predicting no change gives 0.70. A change of insulator was 0.69 eV off for electrons, against 0.64, and 0.87 for holes, against 0.92. Without silica, both were about twice as far off as predicting no change. Against internal photoemission, the conduction edges of insulators other than silica lay 0.5 eV too low on silicon, on average, and 0.5 eV too high on germanium. Barriers for holes were 0.7 eV too high on average, and Al₂O₃'s and HfO₂'s on silicon 0.9 to 2.3 eV too high. Nine of the alloy channels weren't compared, SiGe among them. The channel's gap, which the barrier for electrons subtracts, is unchecked, as are the density, the permittivity and the bonds.", "properties": {}}, "caveats": ["The potential feels no long-range field, and it sets where the ions near the interface end up, and so the interface's dipole. Melting eight pairs again in r²SCAN moved their mean barriers by up to 0.7 eV, and the standard errors leave that out.", "A stack has a gap if r²SCAN gives it over 0.3 eV at its one k-point. The others are averaged in, and the mean is unsound if they are the majority.", "By our own rule, a cell is partly crystallised if its cations' strongest Bragg peak is over half a perfect crystal's. Glassy ones have 0.15 to 0.4 of it, and some lie between.", "The hybrid's gaps of these glasses can miss those of real films by about 2 eV either way. Silica's is 9.9 eV against a measured 8.9 (Afanas'ev and Stesmans, 2000)."], "this_stack": {"electron_barrier_ev": 1.19, "hole_barrier_ev": 2.346, "r2scan_gap_at_one_k_point_ev": 1.773}, "mean_of_all_stacks": {"electron_barrier_ev": 1.295, "hole_barrier_ev": 2.241, "percent_with_a_gap": 100.0}, "partly_crystallised": false, "strongest_bragg_peak_of_the_cations": 0.495, "mean_atom_of_the_channel_faces": {"bonds_to_insulator_anions": 2.0, "bonds_to_insulator_cations": 0.0, "bonds_along_the_face": 0.0, "share_with_under_four_bonds": 0.0}, "largest_force_left_ev_angstrom": 0.047, "quench_ps": 14.1, "structure_from_learned_potential": {"lattice_angstrom": [[11.336, 0.0, 0.0], [0.0, 11.336, 0.0], [0.0, 0.0, 36.186]], "sites_fractional": [["Ga", 0.0313, 0.0395, 0.394], ["Ga", 0.2477, 0.2289, 0.3899], ["Ga", 0.9892, 0.4962, 0.3987], ["Ga", 0.2863, 0.7544, 0.3937], ["Ga", 0.4808, 0.9782, 0.3916], ["Ga", 0.7897, 0.2754, 0.3946], ["Ga", 0.5439, 0.5097, 0.3979], ["Ga", 0.7341, 0.7388, 0.3933], ["As", 0.1295, 0.3823, 0.3573], ["As", 0.3773, 0.1171, 0.3507], ["As", 0.1326, 0.8737, 0.3575], ["As", 0.3935, 0.6165, 0.355], ["As", 0.6341, 0.3691, 0.3555], ["As", 0.8877, 0.1343, 0.353], ["As", 0.6292, 0.8783, 0.3537], ["As", 0.8799, 0.6291, 0.3547], ["Ga", 0.0072, 0.2595, 0.3138], ["Ga", 0.2474, 0.9958, 0.3133], ["Ga", 0.004, 0.7542, 0.3151], ["Ga", 0.2542, 0.503, 0.3154], ["Ga", 0.5022, 0.2509, 0.314], ["Ga", 0.7559, 0.0053, 0.3143], ["Ga", 0.5037, 0.7497, 0.3138], ["Ga", 0.7525, 0.5027, 0.3147], ["As", 0.125, 0.125, 0.2741], ["As", 0.375, 0.375, 0.2741], ["As", 0.125, 0.625, 0.2741], ["As", 0.375, 0.875, 0.2741], ["As", 0.625, 0.125, 0.2741], ["As", 0.875, 0.375, 0.2741], ["As", 0.625, 0.625, 0.2741], ["As", 0.875, 0.875, 0.2741], ["Ga", 0.0, 0.0, 0.235], ["Ga", 0.25, 0.25, 0.235], ["Ga", 0.0, 0.5, 0.235], ["Ga", 0.25, 0.75, 0.235], ["Ga", 0.5, 0.0, 0.235], ["Ga", 0.75, 0.25, 0.235], ["Ga", 0.5, 0.5, 0.235], ["Ga", 0.75, 0.75, 0.235], ["As", 0.125, 0.375, 0.1958], ["As", 0.375, 0.125, 0.1958], ["As", 0.125, 0.875, 0.1958], ["As", 0.375, 0.625, 0.1958], ["As", 0.625, 0.375, 0.1958], ["As", 0.875, 0.125, 0.1958], ["As", 0.625, 0.875, 0.1958], ["As", 0.875, 0.625, 0.1958], ["Ga", 0.0, 0.25, 0.1566], ["Ga", 0.25, 0.0, 0.1566], ["Ga", 0.0, 0.75, 0.1566], ["Ga", 0.25, 0.5, 0.1566], ["Ga", 0.5, 0.25, 0.1566], ["Ga", 0.75, 0.0, 0.1566], ["Ga", 0.5, 0.75, 0.1566], ["Ga", 0.75, 0.5, 0.1566], ["As", 0.125, 0.125, 0.1175], ["As", 0.375, 0.375, 0.1175], ["As", 0.125, 0.625, 0.1175], ["As", 0.375, 0.875, 0.1175], ["As", 0.625, 0.125, 0.1175], ["As", 0.875, 0.375, 0.1175], ["As", 0.625, 0.625, 0.1175], ["As", 0.875, 0.875, 0.1175], ["Ga", 0.9961, 0.0019, 0.0771], ["Ga", 0.245, 0.2561, 0.0774], ["Ga", 0.9896, 0.5086, 0.0781], ["Ga", 0.2555, 0.7479, 0.077], ["Ga", 0.4951, 0.0039, 0.0772], ["Ga", 0.7465, 0.2523, 0.0759], ["Ga", 0.4954, 0.5013, 0.0762], ["Ga", 0.7468, 0.7557, 0.0771], ["As", 0.1074, 0.3801, 0.0395], ["As", 0.3733, 0.135, 0.0371], ["As", 0.1364, 0.8836, 0.0401], ["As", 0.372, 0.6215, 0.0323], ["As", 0.622, 0.3837, 0.0347], ["As", 0.8609, 0.1176, 0.0344], ["As", 0.6131, 0.8744, 0.0361], ["As", 0.8754, 0.6432, 0.0361], ["Ga", 0.0045, 0.2354, 0.9996], ["Ga", 0.2357, 0.0226, 0.9981], ["Ga", 0.0234, 0.7653, 0.9986], ["Ga", 0.2012, 0.5229, 0.9984], ["Ga", 0.4992, 0.2495, 0.9946], ["Ga", 0.7069, 0.0131, 0.9932], ["Ga", 0.5179, 0.7354, 0.9916], ["Ga", 0.7355, 0.5324, 0.9973], ["Ca", 0.4015, 0.9539, 0.4726], ["Ca", 0.0443, 0.1706, 0.5697], ["Ca", 0.2093, 0.8072, 0.8222], ["O", 0.379, 0.1676, 0.5895], ["Ca", 0.0292, 0.7841, 0.5556], ["Ca", 0.8444, 0.991, 0.5791], ["O", 0.6367, 0.9547, 0.5824], ["O", 0.58, 0.241, 0.5056], ["O", 0.5353, 0.0457, 0.4343], ["O", 0.8342, 0.7637, 0.5623], ["O", 0.8381, 0.4314, 0.512], ["Ca", 0.2752, 0.0427, 0.8792], ["Ca", 0.6353, 0.4302, 0.7447], ["O", 0.7605, 0.518, 0.8403], ["Ca", 0.9279, 0.6099, 0.8504], ["Ca", 0.2028, 0.9421, 0.6541], ["O", 0.5628, 0.8781, 0.5007], ["O", 0.481, 0.4436, 0.5589], ["O", 0.0407, 0.4576, 0.8759], ["O", 0.7061, 0.9544, 0.9454], ["Ca", 0.7643, 0.8125, 0.5051], ["O", 0.6534, 0.8832, 0.7441], ["O", 0.441, 0.0659, 0.7761], ["Ca", 0.8819, 0.8877, 0.7373], ["Ca", 0.7986, 0.57, 0.5558], ["Ca", 0.4464, 0.7121, 0.8847], ["O", 0.7637, 0.4855, 0.6107], ["Ca", 0.5278, 0.6956, 0.4689], ["O", 0.2805, 0.9949, 0.9494], ["O", 0.0028, 0.5816, 0.442], ["O", 0.5213, 0.7426, 0.828], ["O", 0.5082, 0.4656, 0.4473], ["Ca", 0.4052, 0.5081, 0.6972], ["Ca", 0.8054, 0.5112, 0.6733], ["O", 0.1416, 0.0988, 0.6233], ["Ca", 0.7212, 0.7965, 0.6132], ["Ca", 0.9179, 0.6003, 0.7532], ["Ca", 0.5741, 0.5359, 0.826], ["O", 0.2178, 0.4362, 0.9564], ["Ca", 0.0002, 0.0058, 0.4944], ["O", 0.6375, 0.6395, 0.9721], ["Ca", 0.2313, 0.2481, 0.9444], ["O", 0.1585, 0.0195, 0.8227], ["Ca", 0.5322, 0.2428, 0.4441], ["O", 0.6856, 0.9801, 0.827], ["Ca", 0.6034, 0.4387, 0.5109], ["Ca", 0.1983, 0.2171, 0.4741], ["Ca", 0.0168, 0.0456, 0.9327], ["O", 0.8698, 0.0691, 0.7605], ["Ca", 0.3087, 0.4735, 0.4444], ["O", 0.523, 0.5039, 0.8885], ["O", 0.9832, 0.857, 0.959], ["O", 0.4385, 0.2976, 0.9495], ["Ca", 0.7944, 0.3468, 0.8118], ["Ca", 0.6325, 0.7013, 0.7141], ["O", 0.871, 0.6426, 0.9066], ["O", 0.6029, 0.5014, 0.6838], ["Ca", 0.2344, 0.0433, 0.7674], ["O", 0.6074, 0.1373, 0.9776], ["Ca", 0.3921, 0.7659, 0.6447], ["Ca", 0.0037, 0.5131, 0.9352], ["Ca", 0.1507, 0.2283, 0.831], ["Ca", 0.4203, 0.2677, 0.7876], ["O", 0.3687, 0.6955, 0.5084], ["Ca", 0.7005, 0.7855, 0.8002], ["O", 0.6781, 0.6266, 0.5048], ["Ca", 0.7583, 0.268, 0.9547], ["Ca", 0.8068, 0.7802, 0.9427], ["O", 0.2575, 0.6095, 0.8158], ["O", 0.8431, 0.4142, 0.7515], ["O", 0.9533, 0.2354, 0.821], ["Ca", 0.3207, 0.5411, 0.5414], ["Ca", 0.8102, 0.5463, 0.4594], ["O", 0.9484, 0.9831, 0.4329], ["O", 0.0515, 0.9782, 0.5541], ["Ca", 0.4873, 0.9913, 0.9414], ["Ca", 0.0967, 0.4326, 0.6905], ["O", 0.1007, 0.3596, 0.5867], ["Ca", 0.829, 0.2424, 0.4919], ["O", 0.3144, 0.0945, 0.5077], ["Ca", 0.4051, 0.263, 0.5375], ["O", 0.1134, 0.6462, 0.9769], ["Ca", 0.254, 0.0202, 0.5654], ["Ca", 0.9348, 0.0351, 0.823], ["Ca", 0.1495, 0.557, 0.6157], ["Ca", 0.2445, 0.2682, 0.6237], ["O", 0.2408, 0.664, 0.4322], ["O", 0.3372, 0.3182, 0.8439], ["O", 0.1812, 0.2539, 0.7683], ["O", 0.8324, 0.6891, 0.7022], ["O", 0.296, 0.6186, 0.9095], ["O", 0.4183, 0.7065, 0.7086], ["Ca", 0.9648, 0.2428, 0.7491], ["O", 0.3088, 0.8543, 0.874], ["Ca", 0.5033, 0.2848, 0.8851], ["Ca", 0.4158, 0.6698, 0.7762], ["O", 0.1432, 0.1337, 0.4161], ["Ca", 0.2203, 0.4608, 0.7757], ["Ca", 0.9832, 0.7525, 0.6632], ["O", 0.0182, 0.8029, 0.4927], ["Ca", 0.4117, 0.5033, 0.9423], ["O", 0.5476, 0.694, 0.6108], ["O", 0.6178, 0.2903, 0.7898], ["O", 0.2962, 0.844, 0.7668], ["Ca", 0.669, 0.0788, 0.7737], ["Ca", 0.057, 0.4171, 0.527], ["O", 0.3314, 0.285, 0.4293], ["Ca", 0.5707, 0.499, 0.6161], ["O", 0.7981, 0.0267, 0.5049], ["Ca", 0.9506, 0.2628, 0.885], ["O", 0.7851, 0.7931, 0.4391], ["O", 0.6422, 0.6251, 0.4152], ["O", 0.9908, 0.538, 0.6497], ["O", 0.6234, 0.613, 0.7683], ["O", 0.9553, 0.2547, 0.9513], ["Ca", 0.2446, 0.7847, 0.9349], ["O", 0.2677, 0.4409, 0.6557], ["O", 0.9746, 0.2776, 0.6804], ["Ca", 0.2394, 0.4935, 0.8669], ["Ca", 0.165, 0.6735, 0.488], ["O", 0.4858, 0.0724, 0.8844], ["O", 0.0672, 0.8958, 0.7028], ["Ca", 0.7441, 0.0051, 0.4401], ["Ca", 0.708, 0.0654, 0.8843], ["O", 0.125, 0.605, 0.55], ["O", 0.4505, 0.7911, 0.9492], ["O", 0.2455, 0.4081, 0.5002], ["O", 0.396, 0.9536, 0.6716], ["Ca", 0.9226, 0.3539, 0.6208], ["Ca", 0.4559, 0.9171, 0.7301], ["O", 0.3884, 0.8636, 0.4153], ["O", 0.8834, 0.1677, 0.6019], ["O", 0.806, 0.4567, 0.9591], ["O", 0.9007, 0.0622, 0.8843], ["O", 0.1149, 0.5697, 0.7353], ["O", 0.8699, 0.3984, 0.4161], ["O", 0.7342, 0.2063, 0.4365], ["O", 0.8813, 0.9009, 0.6346], ["Ca", 0.9613, 0.0893, 0.6547], ["Ca", 0.4871, 0.951, 0.8305], ["Ca", 0.9844, 0.7842, 0.4324], ["O", 0.9047, 0.7575, 0.7926], ["Ca", 0.2026, 0.7454, 0.7188], ["Ca", 0.6148, 0.0525, 0.5272], ["O", 0.7159, 0.2791, 0.8948], ["O", 0.1236, 0.133, 0.9851], ["O", 0.1886, 0.737, 0.6479], ["O", 0.1395, 0.1759, 0.8955], ["Ca", 0.4909, 0.7924, 0.5563], ["O", 0.41, 0.4531, 0.7565], ["Ca", 0.7204, 0.499, 0.9019], ["O", 0.363, 0.8886, 0.5924], ["O", 0.0249, 0.2165, 0.5066], ["Ca", 0.482, 0.0265, 0.6186]]}, "structure_after_r2scan": {"lattice_angstrom": [[11.336, 0.0, 0.0], [0.0, 11.336, 0.0], [0.0, 0.0, 36.186]], "sites_fractional": [["Ga", 0.0305, 0.033, 0.3945], ["Ga", 0.2473, 0.2262, 0.3901], ["Ga", 0.987, 0.4939, 0.3985], ["Ga", 0.2849, 0.7482, 0.394], ["Ga", 0.4809, 0.974, 0.3905], ["Ga", 0.7887, 0.2698, 0.3953], ["Ga", 0.5433, 0.5039, 0.3978], ["Ga", 0.732, 0.7338, 0.3941], ["As", 0.1291, 0.3806, 0.3575], ["As", 0.3774, 0.1157, 0.3506], ["As", 0.1322, 0.8698, 0.3576], ["As", 0.3937, 0.613, 0.3548], ["As", 0.6344, 0.3646, 0.3553], ["As", 0.8872, 0.1297, 0.3535], ["As", 0.63, 0.874, 0.3534], ["As", 0.8788, 0.6277, 0.3547], ["Ga", 0.0062, 0.2576, 0.3142], ["Ga", 0.2464, 0.9944, 0.3135], ["Ga", 0.0031, 0.7533, 0.3151], ["Ga", 0.2532, 0.5015, 0.3154], ["Ga", 0.5014, 0.2498, 0.314], ["Ga", 0.7552, 0.004, 0.3144], ["Ga", 0.5026, 0.748, 0.3138], ["Ga", 0.7515, 0.5008, 0.315], ["As", 0.125, 0.125, 0.2741], ["As", 0.375, 0.375, 0.2741], ["As", 0.125, 0.625, 0.2741], ["As", 0.375, 0.875, 0.2741], ["As", 0.625, 0.125, 0.2741], ["As", 0.875, 0.375, 0.2741], ["As", 0.625, 0.625, 0.2741], ["As", 0.875, 0.875, 0.2741], ["Ga", 0.0, 0.0, 0.235], ["Ga", 0.25, 0.25, 0.235], ["Ga", 0.0, 0.5, 0.235], ["Ga", 0.25, 0.75, 0.235], ["Ga", 0.5, 0.0, 0.235], ["Ga", 0.75, 0.25, 0.235], ["Ga", 0.5, 0.5, 0.235], ["Ga", 0.75, 0.75, 0.235], ["As", 0.125, 0.375, 0.1958], ["As", 0.375, 0.125, 0.1958], ["As", 0.125, 0.875, 0.1958], ["As", 0.375, 0.625, 0.1958], ["As", 0.625, 0.375, 0.1958], ["As", 0.875, 0.125, 0.1958], ["As", 0.625, 0.875, 0.1958], ["As", 0.875, 0.625, 0.1958], ["Ga", 0.0, 0.25, 0.1566], ["Ga", 0.25, 0.0, 0.1566], ["Ga", 0.0, 0.75, 0.1566], ["Ga", 0.25, 0.5, 0.1566], ["Ga", 0.5, 0.25, 0.1566], ["Ga", 0.75, 0.0, 0.1566], ["Ga", 0.5, 0.75, 0.1566], ["Ga", 0.75, 0.5, 0.1566], ["As", 0.125, 0.125, 0.1175], ["As", 0.375, 0.375, 0.1175], ["As", 0.125, 0.625, 0.1175], ["As", 0.375, 0.875, 0.1175], ["As", 0.625, 0.125, 0.1175], ["As", 0.875, 0.375, 0.1175], ["As", 0.625, 0.625, 0.1175], ["As", 0.875, 0.875, 0.1175], ["Ga", 0.9968, 0.0005, 0.0775], ["Ga", 0.2438, 0.256, 0.0775], ["Ga", 0.9911, 0.5065, 0.0782], ["Ga", 0.2569, 0.746, 0.0769], ["Ga", 0.4961, 0.0023, 0.0773], ["Ga", 0.7468, 0.2513, 0.0762], ["Ga", 0.4958, 0.5009, 0.0761], ["Ga", 0.7467, 0.7548, 0.0772], ["As", 0.104, 0.3746, 0.0393], ["As", 0.3714, 0.1317, 0.0383], ["As", 0.1356, 0.8804, 0.0408], ["As", 0.3706, 0.6172, 0.0322], ["As", 0.6223, 0.3808, 0.0354], ["As", 0.8592, 0.1125, 0.0362], ["As", 0.6117, 0.8702, 0.0365], ["As", 0.8753, 0.6389, 0.0369], ["Ga", 0.9996, 0.2264, 0.9998], ["Ga", 0.2341, 0.0192, 0.9991], ["Ga", 0.0224, 0.7585, 0.0], ["Ga", 0.1991, 0.5154, 0.9981], ["Ga", 0.4978, 0.2445, 0.9963], ["Ga", 0.7068, 0.0103, 0.9943], ["Ga", 0.5187, 0.7293, 0.9916], ["Ga", 0.7371, 0.5268, 0.9978], ["Ca", 0.4034, 0.9478, 0.4701], ["Ca", 0.0415, 0.1541, 0.5743], ["Ca", 0.2039, 0.7972, 0.8236], ["O", 0.3569, 0.1447, 0.5884], ["Ca", 0.0252, 0.7692, 0.5567], ["Ca", 0.8367, 0.9744, 0.5818], ["O", 0.6269, 0.9392, 0.5831], ["O", 0.5746, 0.2276, 0.5067], ["O", 0.5385, 0.0395, 0.4333], ["O", 0.8284, 0.7557, 0.5633], ["O", 0.8347, 0.4182, 0.5131], ["Ca", 0.2718, 0.033, 0.8813], ["Ca", 0.6194, 0.4176, 0.7504], ["O", 0.7543, 0.5271, 0.8421], ["Ca", 0.9246, 0.6104, 0.8513], ["Ca", 0.1776, 0.9314, 0.6572], ["O", 0.5538, 0.8629, 0.5011], ["O", 0.4717, 0.4231, 0.5615], ["O", 0.0288, 0.4492, 0.8767], ["O", 0.7047, 0.9535, 0.9461], ["Ca", 0.7556, 0.8014, 0.5054], ["O", 0.6403, 0.8631, 0.7452], ["O", 0.4403, 0.0578, 0.7758], ["Ca", 0.8823, 0.8635, 0.7395], ["Ca", 0.7976, 0.5607, 0.5564], ["Ca", 0.4404, 0.7037, 0.886], ["O", 0.7527, 0.4743, 0.61], ["Ca", 0.5221, 0.6793, 0.4694], ["O", 0.2818, 0.9901, 0.9509], ["O", 0.0008, 0.5749, 0.4429], ["O", 0.5093, 0.7353, 0.8288], ["O", 0.5096, 0.4567, 0.4472], ["Ca", 0.3961, 0.492, 0.6979], ["Ca", 0.7984, 0.4793, 0.6766], ["O", 0.1159, 0.1014, 0.6337], ["Ca", 0.7091, 0.782, 0.6145], ["Ca", 0.9023, 0.5776, 0.7573], ["Ca", 0.5643, 0.5224, 0.8283], ["O", 0.2116, 0.4257, 0.9565], ["Ca", 0.9939, 0.9945, 0.4971], ["O", 0.642, 0.6369, 0.9729], ["Ca", 0.2349, 0.2373, 0.9445], ["O", 0.1553, 0.0079, 0.824], ["Ca", 0.5319, 0.2362, 0.4444], ["O", 0.6831, 0.9636, 0.8273], ["Ca", 0.5974, 0.4263, 0.5141], ["Ca", 0.1914, 0.2058, 0.4739], ["Ca", 0.0105, 0.0366, 0.9346], ["O", 0.862, 0.049, 0.7609], ["Ca", 0.3105, 0.4653, 0.4469], ["O", 0.5203, 0.4955, 0.8902], ["O", 0.9803, 0.8512, 0.9612], ["O", 0.4389, 0.2904, 0.9511], ["Ca", 0.7785, 0.3399, 0.8225], ["Ca", 0.6241, 0.6816, 0.7145], ["O", 0.8698, 0.6421, 0.9082], ["O", 0.5948, 0.4805, 0.6866], ["Ca", 0.2284, 0.0327, 0.7685], ["O", 0.6064, 0.1329, 0.9797], ["Ca", 0.3749, 0.7515, 0.6443], ["Ca", 0.0005, 0.5118, 0.9358], ["Ca", 0.1401, 0.2134, 0.8329], ["Ca", 0.4046, 0.2605, 0.7903], ["O", 0.3676, 0.6622, 0.5092], ["Ca", 0.692, 0.7627, 0.8021], ["O", 0.674, 0.6139, 0.506], ["Ca", 0.7466, 0.2635, 0.9533], ["Ca", 0.8041, 0.779, 0.9445], ["O", 0.2462, 0.5982, 0.8163], ["O", 0.8199, 0.3921, 0.7599], ["O", 0.9406, 0.2195, 0.8225], ["Ca", 0.3098, 0.5198, 0.5444], ["Ca", 0.8057, 0.532, 0.46], ["O", 0.9511, 0.9773, 0.4344], ["O", 0.0482, 0.9638, 0.5573], ["Ca", 0.4875, 0.9884, 0.9424], ["Ca", 0.08, 0.4166, 0.6905], ["O", 0.0944, 0.3459, 0.5878], ["Ca", 0.8217, 0.2272, 0.4955], ["O", 0.3087, 0.0794, 0.5057], ["Ca", 0.3965, 0.2465, 0.5378], ["O", 0.1135, 0.6413, 0.9778], ["Ca", 0.2509, 0.9963, 0.5602], ["Ca", 0.9262, 0.0172, 0.8244], ["Ca", 0.1391, 0.5436, 0.6167], ["Ca", 0.2367, 0.2545, 0.6253], ["O", 0.2447, 0.6579, 0.4332], ["O", 0.3201, 0.3088, 0.8455], ["O", 0.1699, 0.2395, 0.7703], ["O", 0.8243, 0.6632, 0.7058], ["O", 0.2905, 0.6099, 0.9109], ["O", 0.4066, 0.6912, 0.7089], ["Ca", 0.9456, 0.2314, 0.7567], ["O", 0.3014, 0.8447, 0.876], ["Ca", 0.5067, 0.281, 0.8771], ["Ca", 0.4066, 0.6576, 0.7773], ["O", 0.1404, 0.1315, 0.4151], ["Ca", 0.207, 0.4471, 0.7768], ["Ca", 0.9674, 0.7327, 0.6648], ["O", 0.0196, 0.793, 0.4939], ["Ca", 0.4079, 0.4906, 0.9425], ["O", 0.5361, 0.6782, 0.6121], ["O", 0.5835, 0.3236, 0.8095], ["O", 0.2886, 0.8327, 0.7673], ["Ca", 0.6649, 0.0421, 0.7718], ["Ca", 0.0506, 0.3992, 0.5282], ["O", 0.3299, 0.2782, 0.4303], ["Ca", 0.5628, 0.4838, 0.6177], ["O", 0.7916, 0.0128, 0.5055], ["Ca", 0.9459, 0.2497, 0.8872], ["O", 0.7833, 0.7896, 0.4397], ["O", 0.6408, 0.6193, 0.4156], ["O", 0.9789, 0.5259, 0.649], ["O", 0.6101, 0.6009, 0.7696], ["O", 0.9393, 0.2327, 0.9526], ["Ca", 0.2441, 0.7778, 0.9368], ["O", 0.2551, 0.4269, 0.657], ["O", 0.9278, 0.2873, 0.6806], ["Ca", 0.2285, 0.4845, 0.8681], ["Ca", 0.1579, 0.6551, 0.4882], ["O", 0.4844, 0.0649, 0.884], ["O", 0.0564, 0.8684, 0.7061], ["Ca", 0.7453, 0.9998, 0.4397], ["Ca", 0.7054, 0.0542, 0.8842], ["O", 0.1141, 0.5886, 0.5502], ["O", 0.4521, 0.7864, 0.9494], ["O", 0.2402, 0.3908, 0.5014], ["O", 0.3775, 0.9375, 0.6708], ["Ca", 0.9086, 0.3468, 0.6185], ["Ca", 0.4423, 0.8994, 0.7291], ["O", 0.386, 0.8609, 0.4136], ["O", 0.872, 0.1565, 0.6017], ["O", 0.8062, 0.4496, 0.9594], ["O", 0.8968, 0.0451, 0.8852], ["O", 0.0963, 0.5486, 0.7364], ["O", 0.8675, 0.3959, 0.4148], ["O", 0.7354, 0.2029, 0.438], ["O", 0.8627, 0.8896, 0.6385], ["Ca", 0.9316, 0.0924, 0.6582], ["Ca", 0.482, 0.9407, 0.8308], ["Ca", 0.982, 0.7782, 0.4336], ["O", 0.8987, 0.7428, 0.7947], ["Ca", 0.1906, 0.7258, 0.7206], ["Ca", 0.6084, 0.0364, 0.5282], ["O", 0.7229, 0.274, 0.8915], ["O", 0.123, 0.1297, 0.9857], ["O", 0.1732, 0.725, 0.6475], ["O", 0.1328, 0.1639, 0.8973], ["Ca", 0.4851, 0.7695, 0.5558], ["O", 0.3954, 0.4381, 0.7568], ["Ca", 0.7186, 0.5031, 0.9034], ["O", 0.3555, 0.8676, 0.5895], ["O", 0.0203, 0.1999, 0.5092], ["Ca", 0.465, 0.006, 0.6177]]}, "definitions": "The barrier for holes is the channel's valence edge less the insulator's, and that for electrons is the insulator's conduction edge less the channel's. By our own rule, the glass's valence edge passes over one filled level for every 20 anions, which in oxides usually puts it 0.2 to 0.7 eV under the highest, and with nitrogen can put it further. Its conduction edge passes over up to as many empty levels that are spread over fewer than ten atoms.", "run_times": ["r²SCAN and HSE06 on the channel's crystal in our DFT code (8 atoms): 46 s on 16 vCPUs (Intel Xeon).", "melt, quench and vibrations of the glass with PET-MAD, 6 runs (112 atoms): 1,870 to 2,284 s each on 4 vCPUs (AMD EPYC).", "r²SCAN relaxation of the glass in our DFT code, 6 runs (112 atoms): 133 to 741 s each on 16 vCPUs (AMD EPYC).", "levels of the glass in our DFT code, once with HSE06 and twice with dielectric-dependent PBE0, 6 runs (112 atoms): 326 to 710 s each on 16 vCPUs (AMD EPYC, Intel Xeon).", "melt and quench of the insulator on the channel with PET-MAD, 10 runs (242 atoms): 567 to 1,224 s each on 16 vCPUs (AMD EPYC, Intel Xeon).", "r²SCAN relaxation of the stack in our DFT code, 10 runs (242 atoms): 323 to 1,012 s each on 16 vCPUs (AMD EPYC, Intel Xeon)."]}